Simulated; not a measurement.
{"formula": "K6Cu2O5", "space_group": "C2/m", "property": "band gap", "method": {"name": "HSE06, without phonons or spin–orbit coupling", "program": "dft", "known_error": "In our tests on nine magnetic oxides of copper, HSE06's gap was always wider than the measured one, by 1.4 eV on average."}, "notes": ["Whether the gap is direct is judged in the zone of the magnetic cell, which is twice as large as the crystal's primitive cell and folds its bands.", "Excitations within a partly filled d shell can absorb light far below this gap.", "The remaining notes are on the crystal's structure and ground state.", "r²SCAN binds monovalent Cu in oxides too weakly against divalent Cu and the metal, by about 0.1 eV for each Cu atom in our test against measurement. So it makes Cu₂O unstable against CuO and Cu, though the real one is stable.", "r²SCAN can choose the wrong magnetic order, or give one to a crystal that really has none."], "caution": "The crystal's structure or ground state is in some doubt; see the notes after the results.", "values": {"band_gap_eV": 2.81, "gap_type": "direct", "least_direct_gap_eV": 2.81, "sizes_of_the_largest_moments_within_atomic_spheres_μB": {"Cu": 0.61, "O": 0.13}}, "structure": {"cell": {"a": 6.753, "b": 11.245, "c": 6.586, "beta": 87.55}, "sites": [["K", "4g", 0, 0.2396, 0], ["K", "4h", 0, 0.2119, 0.5], ["K", "4i", 0.3465, 0, 0.6785], ["Cu", "4i", 0.2037, 0, 0.182], ["O", "2a", 0, 0, 0], ["O", "8j", 0.1792, 0.3673, 0.7111]], "relaxed_in": "r²SCAN", "starting_structure": "a calculated one, made by putting other elements into a structure from the Materials Project or the Crystallography Open Database and relaxing it with the learned potential PET-OMat"}, "ground_state": {"method": "r²SCAN", "program": "dft", "energy_above_hull_meV_per_atom": 52, "band_gap_eV": 0.84, "magnetic_order": "antiferromagnetic"}, "notes_on_the_results": {"notes": ["The remaining notes are on the crystal's structure and ground state.", "Against the structure on which the magnetic orders were first compared, the lowest one's relaxation strains the crystal by up to 3.3% and shifts atoms by up to 0.14 Å."]}, "run_times": {"this_property": ["HSE06 single point with band energies (26 atoms, 18 k-points, bands at 8 k-points, spin-polarised): 92 s on 16 vCPUs (Intel Xeon)."]}}